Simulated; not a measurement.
{"formula": "Sr2Zn3Ga4Sn", "space_group": "P-4m2", "property": "electric field gradients and quadrupole couplings", "method": {"name": "r²SCAN", "program": "dft", "known_error": "In our tests on 74 crystals, 83 quadrupole couplings of various elements lay typically 10% from the measured ones, and within 25% four times in five, though small ones can be far off."}, "notes": ["The gradients are for atoms at rest. Vzz is the tensor's principal value of largest size. A coupling is the size of eQVzz/h, for the isotope's tabulated quadrupole moment Q (Stone, IAEA, INDC(NDS)-0833, 2021). A site's number counts its element's sites in the structure's order.", "Spin–orbit coupling is left out, which can move the gradients at and beside Sn. In our tests it moved some heavy elements' by next to nothing, and Bi's in Bi₂Se₃ by over half."], "caution": "Some of these results are doubtful; see the notes after them.", "structure": {"cell": {"a": 4.342, "c": 11.256}, "sites": [["Sr", "2g", 0, 0.5, 0.2608], ["Zn", "1a", 0, 0, 0], ["Zn", "2g", 0, 0.5, 0.6279], ["Ga", "1c", 0.5, 0.5, 0.5], ["Ga", "1d", 0, 0, 0.5], ["Ga", "2g", 0, 0.5, 0.8511], ["Sn", "1b", 0.5, 0.5, 0]], "relaxed_in": "r²SCAN", "starting_structure": "a calculated one from the Alexandria database"}, "values": {"sites": {"Sr": {"Vzz_1e21_V_per_m2": 2.34, "asymmetry": 0.72, "isotope": "87Sr", "quadrupole_coupling_size_MHz": 17.3, "highest_NQR_line_MHz": 2.76}, "Zn1": {"Vzz_1e21_V_per_m2": -4.29, "asymmetry": 0.0, "isotope": "67Zn", "quadrupole_coupling_size_MHz": 12.6, "highest_NQR_line_MHz": 3.79}, "Zn2": {"Vzz_1e21_V_per_m2": -1.15, "asymmetry": 0.53, "isotope": "67Zn", "quadrupole_coupling_size_MHz": 3.38, "highest_NQR_line_MHz": 0.966}, "Ga1": {"Vzz_1e21_V_per_m2": -7.0, "asymmetry": 0.0, "Vzz_axis": "along c", "isotope": "69Ga", "quadrupole_coupling_size_MHz": 28.9, "highest_NQR_line_MHz": 14.5}, "Ga2": {"Vzz_1e21_V_per_m2": -7.61, "asymmetry": 0.0, "Vzz_axis": "along c", "isotope": "69Ga", "quadrupole_coupling_size_MHz": 31.5, "highest_NQR_line_MHz": 15.7}, "Ga3": {"Vzz_1e21_V_per_m2": -4.01, "asymmetry": 0.93, "Vzz_axis": "along c (towards a neighbouring Zn)", "isotope": "69Ga", "quadrupole_coupling_size_MHz": 16.6, "highest_NQR_line_MHz": 9.42}, "Sn": {"Vzz_1e21_V_per_m2": -9.82, "asymmetry": 0.0}}}, "ground_state": {"method": "r²SCAN", "program": "dft", "energy_above_hull_meV_per_atom": 47, "magnetic_order": "none"}, "notes_on_the_results": {"notes": ["By Löwdin's projections, Ga1's p orbital along the axis of Vzz holds 1.04 electrons, and the two across it 0.76 each on average; Ga2's p orbital along the axis of Vzz holds 1.05 electrons, and the two across it 0.76 each on average; Ga3's p orbital along the axis of Vzz holds 0.96 electrons, and the two across it 0.84 each on average. These counts move charge from anions to cations, so they compare only between sites with like neighbours, and to about 0.03 electron. In our tests such counts followed large changes of a gradient, but not always those of about 10%.", "At Sr, Zn1, Zn2 and Sn, a coarser mesh of k-points may change the gradient by up to a quarter, or by 0.04 × 10²¹ V/m² where it is small.", "Where the asymmetry is near 1, Vzz's sign and axis say little."]}, "run_times": {"this_property": ["r²SCAN single point with electric field gradients (10 atoms, 1,960 k-points): 26 s on 16 vCPUs (AMD EPYC).", "r²SCAN single point with electric field gradients (10 atoms, 864 k-points): 50 s on 4 vCPUs (AMD EPYC).", "r²SCAN single point (10 atoms, 384 k-points): 36 s on 4 vCPUs (AMD EPYC).", "Together these used 13 vCPU-minutes."]}}